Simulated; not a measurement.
{"material": "amorphous SiO₂/largely crystalline HfO₂ with an oxide layer of 75% Rb and 25% Ta", "family": "dipole layers between amorphous silica and largely crystalline hafnia", "design": {"dopant": "Ta", "codopant": "Rb", "share": 75}, "added_cations_1e14_per_cm2": {"Rb": 5.44, "Ta": 1.81}, "method": "Learned potentials made this structure. NEP89 quenched the two films, and PET-MAD relaxed them, and then, with every mass set to 25 u, melted the middle of the stack at 5000 K, held it at 3200 K for 4.5 ps, cooled it to 1400 K in 9 ps and then to 100 K, and relaxed it. r²SCAN at 500 eV (PAW, Γ point, dipole correction) then relaxed it for up to 12 steps, towards 0.12 eV/Å. Atoms tagged 0 stayed where the potentials put them, and those tagged 2 moved as one body. The undoped stacks' and crystalline oxides' values were calculated beforehand in the DFT code, with the same PAW files. A threshold shift is the vacuum step of a blank, which is the same stack with a layer of HfO₂, less this stack's.", "check_against_measurements": "This method missed its check: for six elements, differences between mean shifts were 0.32 V off, where 0.25 was allowed and predicting no change gives 0.44. That supports a large change's direction, and not its size. The other quantities are unchecked. No measured shift was compared for Rb.", "limits": "There is no silicon channel, gate metal or fixed charge, and the layer was put at the interface by hand. The potentials have no explicit long-range electrostatics. PET-MAD's energies favour large dipoles more than r²SCAN's do, so it probably exaggerates differences between layers. The slab's free faces can set its gap. The melt's height is fixed by an assumed volume for each oxide, which the added thickness mostly repeats.", "note": "This is one small glass. Its step scatters from glass to glass by 0.6 to 1.2 V, depending on the layer, so only the mean of many is a prediction. A state's shares are as the DFT code divides it among the atoms, and another division would give other shares.", "zero_of_the_shifts": "The blank only adds HfO₂ to HfO₂, which should shift nothing, yet its vacuum step lies 0.26 ± 0.05 V from that of the stack with no layer, for an unknown cause. So the zero of these shifts is unsure by about that much, and those from the blank were mostly more negative than the measured ones.", "threshold_shift_of_all_cells_V": {"mean": -1.514, "standard_error": 0.102, "cells": 122, "mean_from_the_stack_with_no_layer": -1.242}, "r2SCAN": {"vacuum_step_hafnia_less_silica_eV": -0.528, "slab_gap_eV": 4.298, "highest_filled_state_shares": {"O": 0.95, "Si": 0.0, "Hf": 0.04, "Rb": 0.0, "Ta": 0.0}, "lowest_empty_state_shares": {"O": 0.53, "Si": 0.04, "Hf": 0.12, "Rb": 0.28, "Ta": 0.03}, "threshold_shift_V": -1.094, "largest_force_left_eV_per_angstrom": 0.276, "dopants": {"Rb": {"effective_coordination_number": 5.07, "oxygen_bond_angstrom": 2.91, "share_of_its_oxygens_on_Si": 0.65, "share_of_its_oxygens_on_Hf": 0.26}, "Ta": {"effective_coordination_number": 4.52, "oxygen_bond_angstrom": 1.927, "share_of_its_oxygens_on_Si": 0.09, "share_of_its_oxygens_on_Hf": 0.73}}, "Si_O_Si_bridges": 47, "oxygens_on_one_Si": 3, "O_O_bonds": 0}, "structure_from_the_learned_potentials": {"cell_angstrom": [10.5, 10.5, 29.0], "elements": "O Si O Si O O O Si Si Si Si O O O O O O O Si O O O O O O O O Si Si O O O Si Si Si Si O O O O O Si O Si Si O O Si O O O Si Si Si O O Si O O O O O O O O O O Si Si O O Si O O O O Hf O Hf O Hf O O O O O O O Hf O O O O Hf O Hf Hf Hf Hf Hf O O O O O O O O Hf Hf O O O O O O O O Hf Hf O O Hf O Hf O O Hf O Hf O Hf O O Hf O Hf O Hf Hf O Hf O O O O Rb Rb Ta O O Rb Rb O Ta O O Rb O Rb", "tags": "1110001101110111100011001101110100101100111100011110000000010000010000011221121111111212211212212211222212111121112221121222222221121121221211221111111111111111", "positions_angstrom": [[8.238, 6.493, 11.517], [1.998, 2.437, 11.394], [6.765, 2.441, 9.849], [8.991, 2.382, 6.144], [5.299, 9.043, 7.043], [9.316, 6.219, 5.058], [2.428, 1.361, 12.525], [9.546, 1.433, 11.065], [4.609, 7.704, 7.626], [1.822, 5.256, 11.005], [6.964, 2.684, 11.475], [2.086, 10.385, 10.355], [9.418, 9.768, 7.405], [9.599, 0.172, 12.068], [7.058, 5.353, 9.471], [2.998, 6.385, 11.144], [4.346, 5.178, 9.319], [3.86, 3.095, 7.931], [1.38, 1.75, 6.503], [6.755, 5.609, 5.05], [2.122, 3.954, 12.003], [4.53, 7.754, 9.252], [10.026, 8.776, 5.057], [5.055, 3.831, 5.791], [6.7, 4.275, 11.87], [8.864, 0.958, 9.657], [8.08, 2.36, 7.498], [4.351, 6.492, 10.264], [9.806, 6.973, 10.871], [9.847, 8.002, 12.229], [10.437, 7.407, 7.255], [8.596, 2.559, 11.742], [5.292, 5.45, 5.724], [2.692, 6.386, 6.075], [2.676, 0.918, 9.224], [8.342, 5.941, 8.684], [5.601, 6.545, 11.295], [9.652, 5.806, 9.587], [0.071, 2.704, 6.416], [8.96, 0.892, 5.439], [1.886, 4.562, 9.529], [2.572, 10.241, 11.964], [0.507, 5.981, 11.538], [10.243, 9.388, 12.865], [9.948, 10.167, 5.907], [8.339, 5.241, 7.243], [8.464, 3.611, 5.225], [7.589, 1.53, 8.788], [0.957, 9.576, 16.498], [1.358, 9.571, 12.857], [6.132, 1.727, 12.381], [4.161, 2.634, 6.409], [5.199, 0.071, 7.558], [8.218, 5.172, 5.624], [0.951, 0.298, 5.904], [2.693, 2.35, 5.737], [10.4, 7.28, 5.625], [2.547, 5.174, 7.168], [3.906, 0.121, 8.536], [10.184, 8.292, 9.789], [8.208, 7.57, 8.524], [5.4, 6.366, 7.091], [3.919, 6.022, 5.04], [6.625, 0.3, 8.265], [1.715, 1.569, 8.066], [3.046, 2.209, 10.175], [4.995, 1.237, 6.432], [9.597, 8.398, 8.255], [3.162, 4.442, 8.496], [3.12, 7.67, 6.969], [1.366, 6.71, 5.223], [6.953, 5.654, 11.049], [5.42, 6.242, 20.352], [1.899, 9.69, 23.955], [1.9, 6.193, 23.96], [0.167, 4.469, 18.252], [3.994, 4.47, 19.834], [1.897, 2.69, 23.956], [6.85, 9.6, 18.405], [0.203, 6.246, 20.261], [4.086, 0.792, 19.859], [2.713, 0.8, 18.194], [5.36, 4.589, 18.404], [5.482, 9.678, 20.28], [7.686, 1.067, 18.309], [4.304, 4.443, 21.946], [2.612, 4.613, 18.328], [9.553, 4.448, 21.945], [3.05, 7.941, 23.531], [7.871, 7.745, 18.375], [0.19, 9.673, 20.237], [9.557, 7.94, 21.946], [3.917, 9.523, 12.249], [3.046, 0.941, 23.528], [6.825, 0.943, 22.142], [1.466, 6.218, 18.696], [0.464, 9.691, 22.426], [5.714, 6.192, 22.43], [4.061, 7.972, 19.79], [9.252, 7.923, 19.861], [9.55, 0.947, 21.943], [1.579, 4.443, 22.141], [9.59, 9.695, 23.894], [9.588, 2.695, 23.896], [8.167, 6.119, 20.207], [9.592, 6.192, 23.902], [8.197, 9.708, 19.929], [5.414, 7.886, 18.273], [1.391, 9.691, 18.551], [9.32, 4.427, 19.784], [6.829, 4.444, 22.14], [5.143, 0.438, 18.101], [0.225, 2.753, 20.267], [9.879, 7.004, 15.696], [4.3, 0.942, 21.946], [7.151, 6.192, 23.959], [4.341, 9.693, 23.904], [5.611, 2.548, 16.657], [6.677, 2.857, 18.495], [8.296, 0.943, 23.528], [2.896, 9.66, 20.072], [4.341, 6.19, 23.899], [8.3, 7.942, 23.53], [1.584, 7.942, 22.14], [3.046, 4.44, 23.53], [7.148, 2.694, 23.957], [6.831, 7.941, 22.142], [5.71, 2.694, 22.43], [7.15, 9.691, 23.956], [9.252, 1.031, 19.768], [0.157, 1.073, 18.308], [5.712, 9.691, 22.431], [8.186, 2.769, 20.03], [2.548, 7.92, 18.246], [0.461, 2.693, 22.427], [7.859, 4.51, 18.198], [8.298, 4.443, 23.529], [1.575, 0.942, 22.139], [1.489, 2.787, 18.484], [0.463, 6.193, 22.43], [5.466, 2.589, 20.149], [6.686, 6.172, 18.79], [4.306, 7.948, 21.949], [4.338, 2.692, 23.898], [10.468, 8.0, 18.209], [8.072, 9.479, 16.662], [3.166, 8.444, 14.938], [0.876, 1.296, 14.934], [4.03, 1.501, 16.757], [2.908, 6.254, 20.144], [4.025, 0.53, 15.262], [9.277, 5.253, 13.901], [4.423, 3.327, 13.773], [2.522, 2.663, 16.584], [9.766, 8.699, 16.23], [2.959, 2.645, 19.888], [0.479, 2.158, 10.9], [6.963, 0.553, 14.691], [9.707, 9.517, 14.391], [6.282, 9.51, 11.068]]}, "structure_after_r2SCAN": {"cell_angstrom": [10.5, 10.5, 29.0], "elements": "O Si O Si O O O Si Si Si Si O O O O O O O Si O O O O O O O O Si Si O O O Si Si Si Si O O O O O Si O Si Si O O Si O O O Si Si Si O O Si O O O O O O O O O O Si Si O O Si O O O O Hf O Hf O Hf O O O O O O O Hf O O O O Hf O Hf Hf Hf Hf Hf O O O O O O O O Hf Hf O O O O O O O O Hf Hf O O Hf O Hf O O Hf O Hf O Hf O O Hf O Hf O Hf Hf O Hf O O O O Rb Rb Ta O O Rb Rb O Ta O O Rb O Rb", "tags": "1110001101110111100011001101110100101100111100011110000000010000010000011221121111111212211212212211222212111121112221121222222221121121221211221111111111111111", "positions_angstrom": [[8.243, 6.459, 11.511], [1.963, 2.409, 11.388], [6.794, 2.465, 9.824], [8.991, 2.382, 6.144], [5.299, 9.043, 7.043], [9.316, 6.219, 5.058], [2.352, 1.301, 12.503], [9.562, 1.388, 11.083], [4.609, 7.704, 7.626], [1.818, 5.242, 11.004], [6.972, 2.657, 11.455], [2.039, 10.381, 10.294], [9.418, 9.768, 7.405], [9.701, 0.165, 12.121], [7.056, 5.352, 9.462], [3.004, 6.36, 11.148], [4.348, 5.172, 9.316], [3.86, 3.095, 7.931], [1.38, 1.75, 6.503], [6.755, 5.609, 5.05], [2.09, 3.93, 11.997], [4.53, 7.74, 9.25], [10.026, 8.776, 5.057], [5.055, 3.831, 5.791], [6.715, 4.245, 11.854], [8.848, 0.914, 9.682], [8.08, 2.36, 7.498], [4.354, 6.482, 10.27], [9.8, 6.979, 10.867], [9.799, 8.022, 12.195], [10.437, 7.407, 7.255], [8.594, 2.5, 11.765], [5.292, 5.45, 5.724], [2.692, 6.386, 6.075], [2.676, 0.921, 9.216], [8.342, 5.941, 8.684], [5.604, 6.516, 11.298], [9.654, 5.809, 9.58], [0.071, 2.704, 6.416], [8.96, 0.892, 5.439], [1.887, 4.555, 9.524], [2.58, 10.209, 11.875], [0.512, 5.99, 11.525], [10.343, 9.334, 12.895], [9.948, 10.167, 5.907], [8.339, 5.241, 7.243], [8.464, 3.611, 5.225], [7.6, 1.519, 8.792], [1.248, 9.51, 16.434], [1.454, 9.403, 12.728], [6.13, 1.679, 12.319], [4.161, 2.634, 6.409], [5.199, 0.071, 7.558], [8.218, 5.172, 5.624], [0.951, 0.298, 5.904], [2.693, 2.35, 5.737], [10.4, 7.28, 5.625], [2.547, 5.174, 7.168], [3.906, 0.121, 8.536], [10.195, 8.291, 9.773], [8.208, 7.57, 8.524], [5.4, 6.366, 7.091], [3.919, 6.022, 5.04], [6.625, 0.3, 8.265], [1.715, 1.569, 8.066], [3.043, 2.196, 10.187], [4.995, 1.237, 6.432], [9.597, 8.398, 8.255], [3.162, 4.442, 8.496], [3.12, 7.67, 6.969], [1.366, 6.71, 5.223], [6.956, 5.628, 11.046], [6.137, 6.263, 20.183], [2.595, 9.716, 23.808], [2.596, 6.218, 23.812], [0.888, 4.486, 18.132], [4.729, 4.49, 19.675], [2.593, 2.715, 23.809], [7.471, 9.672, 18.248], [0.901, 6.231, 20.146], [4.718, 0.785, 19.738], [3.339, 0.778, 18.042], [6.091, 4.67, 18.227], [6.143, 9.714, 20.154], [8.349, 1.123, 18.199], [5.0, 4.468, 21.799], [3.344, 4.618, 18.179], [10.25, 4.474, 21.798], [3.746, 7.966, 23.384], [8.746, 7.762, 17.983], [0.872, 9.667, 20.054], [10.253, 7.966, 21.799], [3.981, 9.581, 12.084], [3.742, 0.966, 23.381], [7.521, 0.968, 21.995], [2.187, 6.225, 18.586], [1.16, 9.716, 22.279], [6.411, 6.218, 22.283], [4.762, 7.997, 19.661], [9.968, 7.934, 19.722], [10.246, 0.972, 21.796], [2.275, 4.468, 21.994], [10.286, 9.72, 23.747], [10.284, 2.72, 23.748], [8.843, 6.204, 20.018], [10.288, 6.218, 23.754], [8.883, 9.688, 19.719], [6.188, 7.925, 18.182], [2.033, 9.666, 18.368], [10.024, 4.463, 19.649], [7.525, 4.469, 21.993], [5.766, 0.432, 17.981], [0.908, 2.782, 20.124], [10.11, 6.952, 15.562], [4.996, 0.967, 21.798], [7.847, 6.217, 23.812], [5.037, 9.719, 23.756], [6.239, 2.542, 16.555], [7.368, 2.913, 18.365], [8.992, 0.968, 23.38], [3.559, 9.658, 19.935], [5.037, 6.215, 23.752], [8.996, 7.967, 23.383], [2.28, 7.967, 21.993], [3.742, 4.465, 23.383], [7.844, 2.72, 23.81], [7.527, 7.966, 21.994], [6.407, 2.719, 22.282], [7.846, 9.716, 23.809], [9.916, 1.068, 19.631], [0.801, 1.126, 18.168], [6.408, 9.716, 22.284], [8.868, 2.821, 19.905], [3.273, 7.94, 18.083], [1.157, 2.718, 22.28], [8.586, 4.538, 18.05], [8.994, 4.468, 23.382], [2.271, 0.967, 21.992], [2.178, 2.803, 18.355], [1.159, 6.219, 22.283], [6.146, 2.662, 19.99], [7.412, 6.229, 18.595], [5.002, 7.973, 21.802], [5.034, 2.717, 23.751], [11.216, 7.839, 18.115], [8.398, 9.598, 16.454], [3.44, 8.511, 14.713], [0.933, 1.334, 15.167], [4.663, 1.48, 16.62], [3.619, 6.272, 20.012], [4.668, 0.468, 15.157], [9.415, 5.173, 13.796], [4.414, 3.204, 13.702], [3.132, 2.629, 16.41], [10.047, 8.535, 16.344], [3.657, 2.65, 19.728], [0.454, 2.174, 10.852], [7.47, 0.623, 14.465], [9.959, 9.458, 14.438], [6.399, 9.482, 11.109]]}, "run_times": ["melt and quench of 2 cells with the learned potential PET-MAD, 64 runs (160 atoms): 2,483 to 6,581 s each on 4 vCPUs (AMD EPYC, Intel Xeon).", "r²SCAN relaxation, 122 runs (160 atoms): 119 to 1,539 s each on 16 vCPUs (AMD EPYC, Intel Xeon).", "HSE06 single point, 3 runs (160 atoms): 380 to 467 s each on 16 vCPUs (AMD EPYC)."]}